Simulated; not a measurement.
{"formula": "K2NpF8", "space_group": "I4/mmm", "property": "magnetic ground state among collinear orders", "method": {"name": "r²SCAN+U (U = 1 eV on Np)", "program": "dft", "known_error": "Our tests don't give its error for the magnetic order of a compound of Np or Pu, and it can choose the wrong order, or give one to a crystal that really has none."}, "notes": ["The moments are spins alone, and a site's is that within a sphere whose radius is about 0.4 of its atom's shortest bond.", "The values with spin–orbit coupling rest on a further run, with no atom moved and the spins started along c. All the others leave it out. A small change in an actinide's spin doesn't show that the coupling matters little.", "The moments on neptunium are the spins alone, without the orbital moment, which opposes the spin and is usually as large or larger. The real moments on neptunium, and their order, may be quite different, or they may vanish.", "With spin–orbit coupling a gap in r²SCAN+U is usually too narrow, so it needn't be nearer the real one than the gap without."], "caution": "Some of these results are doubtful; see the notes after them.", "structure": {"cell": {"a": 6.283, "c": 10.77}, "sites": [["K", "4d", 0, 0.5, 0.25], ["Np", "2a", 0, 0, 0], ["F", "16m", 0.1943, 0.1943, 0.1135]], "relaxed_in": "r²SCAN+U (U = 1 eV on Np)", "starting_structure": "a calculated one, made by putting other elements into a structure from the Materials Project or the Crystallography Open Database and relaxing it with the learned potential PET-OMat"}, "values": {"magnetic_order": "ferromagnetic", "kind_of_order_is_decided_in_this_method": false, "net_moment_μB_per_formula_unit": 1.0, "magnetisation_T": 0.055, "site_moments_μB": {"Np": 0.96}, "with_spin_orbit": {"sizes_of_spin_moments_μB": {"Np": 0.86}, "net_spin_moment_μB_per_formula_unit": 0.9}, "without_it_on_the_same_k_points": {"sizes_of_spin_moments_μB": {"Np": 0.96}, "net_spin_moment_μB_per_formula_unit": 1.0}, "list_of_orders": [{"order": "spins opposed in none of the Np–Np pairs at 6.28 Å and all at 6.98 Å", "energy_meV_per_magnetic_atom": -0.2}, {"order": "spins opposed in all of the Np–Np pairs at 6.28 Å and half at 6.98 Å", "energy_meV_per_magnetic_atom": -0.1}, {"order": "spins opposed in half of the Np–Np pairs at 6.28 Å and half at 6.98 Å", "energy_meV_per_magnetic_atom": 0.0}, {"order": "parallel spins", "energy_meV_per_magnetic_atom": 0}]}, "ground_state": {"method": "r²SCAN+U", "program": "dft", "energy_above_hull_meV_per_atom": 25}, "notes_on_the_results": {"notes": ["By their coarse meshes of k-points, the list's energies can be several meV off.", "The lowest orders that were compared lie within 1 meV per magnetic atom of each other, so in this method the crystal would order only below about 10 K, if at all, unless other pairs of spins couple more strongly.", "The crystal lies 25 meV per atom above another structure of this formula, one built by analogy with a form of K₂ReF₈, in space group Pnma.", "The magnetic order is undecided, since the lowest states are too close to rank with confidence. One of them has opposed spins and no net moment, and the values are for another.", "No state is clearly lower than this one, of those found from five collinear starts. The list's distances and energies, per Np, are from rougher runs with fewer k-points, on the structure relaxed from parallel spins. With the full k-points, and relaxed only where that promised a gain, the best other state lies 0.1 meV per Np lower. That is so slight that parallel spins are shown by convention. The gap depends on the order: in r²SCAN+U and on the same k-points, another state, with opposed spins and no net moment, has a gap that is 0.09 eV wider. The list leaves out the state without moments, which lies at +854.", "The electrons with a U may settle in several states, and this is the lowest that a search found in this cell."]}}